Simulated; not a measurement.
{"formula": "Li5InCl8", "space_group": "F-43m", "property": "effective masses", "method": {"name": "r²SCAN without spin–orbit coupling or phonons, as the bare bands' conductivity masses, averaged over each edge's carriers at 300 K", "program": "The DFT code and BoltzTraP2 26.3.1", "known_error": "We have no test on bands as narrow as its holes', whose masses depend strongly on the functional, and whose real carriers often hop as small polarons, while in our tests the electrons' masses of 12 semiconductors were 8% off HSE06's."}, "notes": ["The distance to the next band is the least at one k-point, among the states within 0.1 eV of the edge.", "Spin–orbit coupling on its heavy atoms can change the masses markedly.", "Spin–orbit coupling splits a degenerate valence top, and in our tests on nine cubic crystals made the holes' density-of-states mass 1.8 times lighter.", "The remaining notes are on the crystal's structure and ground state.", "The gap of a halide in r²SCAN is typically 25 to 35% too narrow, by our tests."], "structure": {"cell": {"a": 10.545}, "sites": [["Li", "4a", 0, 0, 0], ["Li", "16e", 0.6417, 0.6417, 0.6417], ["In", "4c", 0.25, 0.25, 0.25], ["Cl", "16e", 0.3811, 0.3811, 0.3811], ["Cl", "16e", 0.8701, 0.8701, 0.8701]], "relaxed_in": "r²SCAN", "starting_structure": "a calculated one from the Alexandria database"}, "values": {"electron_mass_mₑ": 0.46, "electron_density_of_states_mass_mₑ": 0.45, "effective_density_of_conduction_states_at_300_K_per_cm3": 7.5e+18, "conduction_bottom_at": "Γ", "distance_to_the_next_conduction_band_eV": 3.37, "hole_mass_mₑ": 3.1, "hole_density_of_states_mass_mₑ": 8.9, "effective_density_of_valence_states_at_300_K_per_cm3": 6.6e+20, "valence_top_at": "Γ", "distance_to_the_next_valence_band_eV": 0.0}, "ground_state": {"method": "r²SCAN", "program": "dft", "energy_above_hull_meV_per_atom": 47, "magnetic_order": "none"}, "notes_on_the_results": {"notes": ["Three bands meet at the valence top, to within 5 meV."]}, "run_times": {"this_property": ["r²SCAN single point with band energies (14 atoms, 3×3×3 k-mesh, bands at 16 k-points): 10 s on 4 vCPUs (Intel Xeon).", "r²SCAN single point with band energies, 4 runs (14 atoms, 3×3×3 k-mesh): from 10 s (bands at 120 k-points) to 32 s (bands at 320 k-points) on 16 vCPUs (Intel Xeon), summing to 70 s.", "BoltzTraP2, band interpolation and Boltzmann transport (14 atoms, 9 bands, 192 irreducible k-points): 5 s on 4 vCPUs (AMD EPYC).", "Together these used 20 vCPU-minutes."]}}